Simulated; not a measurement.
{"formula": "Ba3Dy2P4S16", "space_group": "Pbcn", "property": "the band gap in LAK, TASK, mTASK or HLE17, semilocal stand-ins for a hybrid", "method": {"name": "a meta-GGA made for gaps, starting from the crystal as relaxed in r²SCAN", "program": "VASP 6.6.1", "settings": {"functional": "LAK"}, "run_in": "LAK", "in_general": "Each meta-GGA is self-consistent on the ground state's structure and magnetic order, without spin–orbit coupling. Against measured gaps, our mean signed errors for s–p semiconductors and for insulators over 4.5 eV were: TASK +0.1 and −0.5 eV, mTASK +0.4 and +0.5, LAK −0.2 and −2.4, HLE17 −0.3 and −1.7, and r²SCAN −0.6 and −2.5. All were low for oxides with empty d shells, and TASK averaged −0.7 in oxides and fluorides. VASP gives the levels, and our own scripts find the band edges. Any check in GPAW calls Libxc through a wrapper of our own for LAK and HLE17, and makes some of its PAW files afresh.", "caveats": ["Our PAW files hold the 4f electrons of Dy in the core, as those of a trivalent ion, so its 4f moments and levels are left out unless a method treats that shell by name."]}, "structure": {"cell": {"a": 19.276, "b": 10.348, "c": 12.7}, "sites": [["Ba", "4c", 0, 0.117, 0.25], ["Ba", "8d", 0.2271, 0.2106, 0.6083], ["Dy", "8d", 0.0733, 0.372, 0.8875], ["P", "8d", 0.1025, 0.4954, 0.1399], ["P", "8d", 0.131, 0.0632, 0.9515], ["S", "8d", 0.0166, 0.388, 0.0992], ["S", "8d", 0.0322, 0.1201, 0.9149], ["S", "8d", 0.0685, 0.3206, 0.6696], ["S", "8d", 0.1469, 0.07, 0.1121], ["S", "8d", 0.15, 0.1145, 0.3941], ["S", "8d", 0.1517, 0.4341, 0.2694], ["S", "8d", 0.1673, 0.4949, 0.5144], ["S", "8d", 0.1915, 0.2087, 0.8861]], "relaxed_in": "r²SCAN", "starting_structure": "a measured one from the Crystallography Open Database"}, "values": {"band_gap_in_LAK_in_eV": 2.95, "excess_of_the_least_direct_gap_over_the_band_gap_in_LAK_in_eV": 0.01}, "notes_on_the_results": {"notes": ["Band gap in LAK, by VASP, on the structure that r²SCAN gave: 2.95 eV, indirect, from Γ to a point near k = (0.02, 0.27, 0.26). At their nearest, the two edges' k-points lie 0.21 Å⁻¹ apart. The least direct gap is 2.96 eV, at a point near k = (0, 0, 0.17). Here k is in the reciprocal axes of the conventional cell.", "Band gap in r²SCAN itself, by our DFT code in the ground state: 2.74 eV, indirect, from Γ to a point near k = (0.03, 0.27, 0.27)."]}, "run_times": {"this_calculation": ["VASP, LAK ground state and band-edge search (100 atoms, 4 k-points): 4.8 h on 60 vCPUs (AMD EPYC)."]}}